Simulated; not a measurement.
{"formula": "CaIn2F8", "space_group": "C2/m", "property": "electric field gradients and quadrupole couplings", "method": {"name": "r²SCAN", "program": "dft", "known_error": "In our tests on 74 crystals, 83 quadrupole couplings of various elements lay typically 10% from the measured ones, and within 25% four times in five, though small ones can be far off."}, "notes": ["The gradients are for atoms at rest. Vzz is the tensor's principal value of largest size. A coupling is the size of eQVzz/h, for the isotope's tabulated quadrupole moment Q (Stone, IAEA, INDC(NDS)-0833, 2021). A site's number counts its element's sites in the structure's order.", "Spin–orbit coupling is left out, which can move the gradients at and beside In. In our tests it moved some heavy elements' by next to nothing, and Bi's in Bi₂Se₃ by over half.", "The remaining notes are on the crystal's structure and ground state.", "The gap of a halide in r²SCAN is typically 25 to 35% too narrow, by our tests."], "structure": {"cell": {"a": 9.916, "b": 7.458, "c": 4.3, "beta": 100.94}, "sites": [["Ca", "2a", 0, 0, 0], ["In", "4i", 0.3533, 0, 0.692], ["F", "4i", 0.1506, 0, 0.6878], ["F", "4i", 0.4147, 0, 0.2319], ["F", "8j", 0.1298, 0.2347, 0.2342]], "relaxed_in": "r²SCAN", "starting_structure": "a calculated one from the Alexandria database"}, "values": {"sites": {"Ca": {"Vzz_1e21_V_per_m2": 3.43, "asymmetry": 0.59, "isotope": "43Ca", "quadrupole_coupling_size_MHz": 3.39, "highest_NQR_line_MHz": 0.7}, "In": {"Vzz_1e21_V_per_m2": 17.2, "asymmetry": 0.7, "Vzz_axis": "at 81° to its shortest bond (to F)", "isotope": "115In", "quadrupole_coupling_size_MHz": 320, "highest_NQR_line_MHz": 51.2}, "F1": {"Vzz_1e21_V_per_m2": 10.5, "asymmetry": 0.29}, "F2": {"Vzz_1e21_V_per_m2": -9.18, "asymmetry": 0.73}, "F3": {"Vzz_1e21_V_per_m2": 11.2, "asymmetry": 0.18}}}, "ground_state": {"method": "r²SCAN", "program": "dft", "energy_above_hull_meV_per_atom": 100, "magnetic_order": "none"}, "notes_on_the_results": {"notes": ["By Löwdin's projections, In's p orbital along the axis of Vzz holds 0.29 electrons, and the two across it 0.32 each on average. These counts move charge from anions to cations, so they compare only between sites with like neighbours, and to about 0.03 electron. In our tests an imbalance of under 0.2 electron followed the gradient poorly.", "The remaining notes are on the crystal's structure and ground state.", "Another structure of this formula, one from Alexandria in space group C2/m too but with its atoms arranged differently, lies 67 meV per atom below the crystal."]}, "run_times": {"this_property": ["r²SCAN single point with electric field gradients (11 atoms, 252 k-points): 15 s on 4 vCPUs (AMD EPYC).", "r²SCAN single point (11 atoms, 252 k-points): 20 s on 4 vCPUs (AMD EPYC).", "Together these used 2.3 vCPU-minutes."]}}